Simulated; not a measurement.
{"formula": "C12H9Ag3As2N2O12", "space_group": "P-1", "property": "relaxed structure and formation energy", "method": {"name": "r²SCAN+rVV10", "program": "dft", "known_error": "On molecular and organic crystals with hydrogen in our tests, none with a Hubbard U, it put 14 formation energies 0.1 eV per atom below their measured enthalpies, and made volumes 5% too small, on average. Its competing phases and elements may have used any of our builds. Put on one zero, their energies agreed within 0.13 meV per atom in nine of ten, but about one magnetic run in fifty ended in another state."}, "notes": ["The hull is built from a list of measured and predicted phases of these elements, in the same method. Most of those were relaxed by a learned potential and then loosely by DFT, which in a few left the potential's cell as it was.", "In our tests the cohesive energies of 22 transition metals missed by 0.4 eV per atom on average, and a compound carries its elements' errors in proportion.", "The formation energy leaves out zero-point energy, which matters with so much hydrogen.", "An organic compound can lie far above the hull and still keep, since its bonds change only over high barriers.", "The groups are judged by their atoms' distances, and leave out bonds to metals.", "A label such as Ag1 counts that element's sites, in the structure's order.", "Our list of phases has no other structure of this formula, so none was compared.", "r²SCAN+rVV10 puts Cu's and Ag's filled d levels too high, so such a compound's gap is typically 0.6 to 1.1 eV too narrow, and can close."], "values": {"formation_energy_eV_per_atom": -0.367, "energy_above_hull_meV_per_atom": 417, "cohesive_energy_eV_per_atom": 4.69, "band_gap_eV": 1.04, "gap_is_direct": false, "least_direct_gap_eV": 1.06, "density_g_per_cm3": 3.16, "volume_Å3_per_atom": 11.14, "magnetic_order": "none", "covalent_groups_of_non_metals_per_formula_unit": {"C6H5AsNO6": 1, "C6H4AsNO6": 1}, "dimensions_of_bonding": 2, "is_polar": false, "nearest_neighbours_Å": {"O–H": 0.99, "C–H": 1.08, "O–N": 1.22, "C–O": 1.33, "C–C": 1.38, "As–O": 1.67, "Ag–O": 2.19}, "neighbours": {"Ag1": "4 O (2 at 2.19 to 2.20 and 2 at 2.47 to 2.49 Å, the nearest two 175° apart) and 2 Ag at 2.86 and 2.87 Å [AgO₄, with angles of 84 to 175°]", "Ag2": "4 O (2 at 2.21, 1 at 2.44 and 1 at 2.98 Å) and 1 Ag at 2.86 Å [AgO₄, with angles of 79 to 154°; 1 more O at 3.16 Å]", "Ag3": "4 O at 2.27 to 2.43 Å and 1 Ag at 2.87 Å [AgO₄, with angles of 80 to 148°]", "C1 and C9": "2 C at 1.40 to 1.42 Å and 1 N at 1.43 Å", "C2, C5, C6, C8, C10 and C11": "1 H at 1.08 to 1.09 Å and 2 C at 1.38 to 1.40 Å (C–C–C 118 to 121°)", "C3 and C12": "1 O at 1.33 Å and 2 C at 1.40 to 1.42 Å", "C4 and C7": "2 C at 1.38 to 1.40 Å (121° apart) and 1 As at 1.91 Å", "As1 and As2": "3 O at 1.67 to 1.74 Å and 1 C at 1.91 Å", "O1, O2 and O12": "1 As at 1.67 to 1.69 Å and 2 Ag at 2.19 to 2.44 Å", "O3, O5, O6 and O7": "1 N at 1.22 to 1.25 Å", "O4 and O8": "1 H at 0.99 Å and 1 C at 1.33 Å", "O9": "1 H at 1.03 Å, 1 As at 1.74 Å and 2 Ag at 2.49 and 2.98 Å", "O10": "1 As at 1.68 Å and 3 Ag (1 at 2.36, 1 at 2.42 and 1 at 2.47 Å)", "O11": "1 H at 1.49 Å (bonded to another atom), 1 As at 1.70 Å and 1 Ag at 2.21 Å (As–O–Ag 124°)", "N1 and N2": "2 O at 1.22 to 1.25 Å (122° apart) and 1 C at 1.43 Å", "H1, H3, H4, H5, H6 and H7": "1 C at 1.08 to 1.09 Å", "H2 and H8": "1 O at 0.99 Å, facing 1 O at 1.68 to 1.70 Å (O–H···O 143 to 144°)", "H9": "1 O at 1.03 Å, facing 1 O at 1.49 Å (O–H···O 159°)"}, "shortest_distances_of_other_pairs_Å": {"Ag–As": 3.1}, "lowest_mixture_of_other_formulas": [{"formula": "NH4HCO3", "space_group": "Pccn", "share_of_atoms": 0.438, "formation_energy_eV_per_atom": -0.965, "structure_is_from": "the Materials Project"}, {"formula": "C", "share_of_atoms": 0.206}, {"formula": "CO2", "space_group": "Pa-3", "share_of_atoms": 0.131, "formation_energy_eV_per_atom": -1.384, "structure_is_from": "the Materials Project"}, {"formula": "As2O3", "space_group": "P2_1/c", "share_of_atoms": 0.125, "formation_energy_eV_per_atom": -1.299, "structure_is_from": "the Materials Project"}, {"formula": "Ag", "share_of_atoms": 0.075}, {"formula": "C3H3O3N3", "space_group": "C2/c", "share_of_atoms": 0.025, "formation_energy_eV_per_atom": -0.711, "structure_is_from": "the Materials Project"}], "energy_above_that_mixture_meV_per_atom": 417}, "structure": {"cell": {"a": 6.477, "b": 8.326, "c": 17.148, "alpha": 78.27, "beta": 88.13, "gamma": 79.66}, "sites": [["Ag", "2i", 0.0265, 0.2231, 0.4925], ["Ag", "2i", 0.237, 0.4895, 0.5964], ["Ag", "2i", 0.3299, 0.9179, 0.4412], ["C", "2i", 0.2151, 0.3804, 0.1711], ["C", "2i", 0.2197, 0.3958, 0.2507], ["C", "2i", 0.2156, 0.5193, 0.1078], ["C", "2i", 0.2283, 0.5499, 0.2669], ["C", "2i", 0.2228, 0.6742, 0.1268], ["C", "2i", 0.231, 0.689, 0.2051], ["C", "2i", 0.262, 0.9226, 0.7361], ["C", "2i", 0.2672, 0.0793, 0.7495], ["C", "2i", 0.2792, 0.1011, 0.8279], ["C", "2i", 0.2732, 0.7858, 0.8001], ["C", "2i", 0.2858, 0.8069, 0.8772], ["C", "2i", 0.287, 0.9652, 0.8932], ["As", "2i", 0.2303, 0.8839, 0.6315], ["As", "2i", 0.2416, 0.5851, 0.3729], ["O", "2i", 0.0013, 0.6722, 0.3996], ["O", "2i", 0.0255, 0.1187, 0.3846], ["O", "2i", 0.2075, 0.2042, 0.0837], ["O", "2i", 0.2118, 0.5117, 0.0314], ["O", "2i", 0.2328, 0.0977, 0.2098], ["O", "2i", 0.2685, 0.3821, 0.7836], ["O", "2i", 0.289, 0.286, 0.9108], ["O", "2i", 0.2956, 0.9774, 0.9689], ["O", "2i", 0.298, 0.3931, 0.4381], ["O", "2i", 0.3258, 0.0257, 0.562], ["O", "2i", 0.3699, 0.6907, 0.6316], ["O", "2i", 0.4252, 0.6984, 0.3798], ["N", "2i", 0.2185, 0.2178, 0.1548], ["N", "2i", 0.2789, 0.2658, 0.8407], ["H", "2i", 0.2145, 0.2867, 0.2973], ["H", "2i", 0.2048, 0.3955, 0.0286], ["H", "2i", 0.2249, 0.7802, 0.0783], ["H", "2i", 0.2399, 0.8095, 0.2186], ["H", "2i", 0.2619, 0.1857, 0.7009], ["H", "2i", 0.2732, 0.6621, 0.7888], ["H", "2i", 0.293, 0.7029, 0.9272], ["H", "2i", 0.2977, 0.0949, 0.9702], ["H", "2i", 0.4365, 0.3344, 0.4174]], "relaxed_in": "r²SCAN+rVV10", "before_relaxation": {"source": "a measured one from the Crystallography Open Database", "space_group": "P-1", "cell": {"a": 6.68, "b": 8.387, "c": 17.25, "alpha": 79.23, "beta": 87.68, "gamma": 79.75}, "sites": [["Ag", "2i", 0.0369, 0.2269, 0.4949], ["Ag", "2i", 0.2619, 0.4633, 0.586], ["Ag", "2i", 0.3351, 0.9289, 0.4341], ["C", "2i", 0.2244, 0.3778, 0.17], ["C", "2i", 0.2253, 0.3944, 0.2491], ["C", "2i", 0.2295, 0.5102, 0.1081], ["C", "2i", 0.2355, 0.547, 0.2662], ["C", "2i", 0.239, 0.6645, 0.1277], ["C", "2i", 0.2421, 0.6827, 0.2044], ["C", "2i", 0.2518, 0.9137, 0.7331], ["C", "2i", 0.2551, 0.0692, 0.7491], ["C", "2i", 0.2655, 0.0888, 0.8274], ["C", "2i", 0.2661, 0.7782, 0.7955], ["C", "2i", 0.276, 0.7982, 0.8723], ["C", "2i", 0.278, 0.9543, 0.8902], ["As", "2i", 0.2242, 0.8824, 0.6277], ["As", "2i", 0.2397, 0.5808, 0.3723], ["O", "2i", 0.0041, 0.6655, 0.3977], ["O", "2i", 0.0218, 0.1172, 0.3891], ["O", "2i", 0.2184, 0.1961, 0.0841], ["O", "2i", 0.2278, 0.5038, 0.0308], ["O", "2i", 0.2395, 0.0963, 0.2087], ["O", "2i", 0.2575, 0.3679, 0.7854], ["O", "2i", 0.2737, 0.2741, 0.9111], ["O", "2i", 0.287, 0.9628, 0.9668], ["O", "2i", 0.3024, 0.3917, 0.4328], ["O", "2i", 0.3263, 0.0201, 0.5624], ["O", "2i", 0.3523, 0.6888, 0.6233], ["O", "2i", 0.4118, 0.6982, 0.38], ["N", "2i", 0.2278, 0.213, 0.1539], ["N", "2i", 0.2658, 0.2553, 0.8417], ["H", "2i", 0.2192, 0.3045, 0.2894], ["H", "2i", 0.2239, 0.4093, 0.0254], ["H", "2i", 0.2433, 0.7551, 0.0877], ["H", "2i", 0.2486, 0.7854, 0.2162], ["H", "2i", 0.2504, 0.1594, 0.7082], ["H", "2i", 0.2689, 0.6733, 0.7846], ["H", "2i", 0.2815, 0.7074, 0.9129], ["H", "2i", 0.2853, 0.0586, 0.9714], ["H", "2i", 0.4165, 0.3477, 0.4213]]}}, "measured": ["Measured at an unlisted temperature: a = 6.680 Å, b = 8.387 Å, c = 17.250 Å, α = 79.23°, β = 87.68° and γ = 79.75° (Inorganic Chemistry, 2013; COD 4333805). The relaxed volume is 4.7% smaller. In the measured cell, the relaxed fractional coordinates put the farthest atom 0.33 Å from its measured place."], "notes_on_the_results": {"notes": ["DFT reaches this structure both by itself and after a learned potential has taken the relaxation's first steps. No distortion of lower symmetry was looked for, except any that an order of spins or orbitals brings, so the crystal may be unstable against one.", "Through its 4 O, Ag1 shares edges with 2 Ag, and corners with 1 Ag (Ag–O–Ag 123°) and 4 As. Through its 4 O, Ag2 shares an edge with 1 Ag, and corners with 1 Ag (Ag–O–Ag 123°) and 4 As. Through its 4 O, Ag3 shares edges with 2 Ag, and corners with 2 Ag (Ag–O–Ag 123°) and 4 As. Through its 3 O, each As shares corners with 6 Ag. That count leaves out C and N.", "The strongest bonds, judged by their lengths, form layers, and the shortest contact between those is O–H at 2.26 Å. Between atoms other than H it is O–O at 2.96 Å.", "The formation energy is relative to fcc Ag, graphite, grey As, O₂ molecules, N₂ molecules and H₂ molecules.", "No lower state came from starting with parallel or opposed spins.", "The band gap is indirect, from a point near k = (0.06, 0.31, 0.3) to a point near k = (0.36, 0.38, 0.29). At their nearest, the two edges' k-points lie 0.29 Å⁻¹ apart. The least direct gap lies at a point near k = (0.1, 0.25, 0.28). Here k is in the reciprocal axes of the conventional cell."]}, "run_times": {"relaxation_and_ground_state": ["The learned potential PET-MAD, first guess at the structure, which DFT may not use (80 atoms): 55 s on 4 vCPUs (AMD EPYC).", "r²SCAN+rVV10 single point, 4 runs (80 atoms): from 11 s (8 k-points, light settings) to 30 s (12 k-points, spin-polarised) on 16 vCPUs, summing to 84 s.", "r²SCAN+rVV10 relaxation, 4 runs (80 atoms): from 33 s (9 k-points, 10 steps) to 65 s (12 k-points, 11 steps) on 16 vCPUs (AMD EPYC), summing to 3.0 min.", "r²SCAN+rVV10 single point with band energies, 3 runs (80 atoms, 12 k-points): from 24 s (bands at 30 k-points) to 37 s (bands at 52 k-points) on 16 vCPUs, summing to 91 s.", "Together these used 99 vCPU-minutes."]}}